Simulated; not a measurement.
{"material": "Ti(0001) on PbWO₄(001) (scheelite structure)", "family": "metal films on ceramics with which they would react", "design": {"metal": "Ti(0001)", "substrate": "PbWO4(001)"}, "interface": "Ti(0001) on PbWO₄(001) (scheelite structure)", "metal_structure": "hcp", "model": "A clean film on a clean face, at 0 K. It is strained to a common cell with at least six of its atoms to a layer, and never to a smaller one or a multiple of that, even where the two lattices match, so it usually meets the face at many different sites. The work of adhesion is the work to part them, or twice the metal's surface energy if that is less. The contact angle follows from it by the Young–Dupré equation.", "method": "r²SCAN+rVV10 with PAW at 450 eV, in the DFT code. The learned potential PET-MAD searched for the face's reconstruction and the film's placing, and DFT relaxed the lowest that it found, with the ceramic's lower half held and the film's outer layers rigid. There is no dipole correction. Each material's crystal and surface energy, and an insulator's band edges, were calculated once beforehand, and aren't among this design's timed runs.", "check_against_measurements": {"summary": "This method failed its check. On 45 pairs that would react, changes in the work of adhesion were 1.3 J/m² from those of liquid drops, mostly read at second hand, where 0.45 was allowed and predicting none gives 0.94. Under half of the large changes had the right sign. The drops' works were divided by 0.78, for temperature. A real drop lies on the products of its reaction, while this film lies on the unreacted crystal. The angle was not scored, and the height and any barrier are unchecked.", "properties": {}}, "known_limit": "The work to part is the strained film's, while the metal's surface energy is the unstrained one. The contact angle, the cap on the work of adhesion and any interface energy therefore mix the two, and may be biased where the strain changes the film's area by over 5%, as it does in this cell. The size of that bias wasn't calculated.", "warnings": ["There is no Hubbard U, and no spin unless the metal is a magnet, so electrons that pass to the oxide's cations are poorly described.", "There is no spin–orbit coupling, which weakens the bonds of metallic bismuth, and lowers the conduction edge of a compound of lead or bismuth."], "caution": "Some of these results are doubtful; see the notes after them.", "work_of_adhesion_J_per_m2": 3.08, "work_to_part_J_per_m2": 3.08, "work_to_part_before_sides_relax_J_per_m2": 9.03, "work_to_part_by_PET_MAD_J_per_m2": 3.03, "given_back_as_sides_relax_J_per_m2": {"film": 0.41, "ceramic": 5.55}, "contact_angle_degrees": 74, "metal_surface_energy_J_per_m2": 2.4, "ceramic_surface_energy_mean_of_both_faces_J_per_m2": 0.52, "first_layer_above_highest_ceramic_atom_angstrom": -0.16, "first_layer_to_nearest_ceramic_atom": {"Ti–O": {"least_angstrom": 1.92, "mean_angstrom": 1.98, "film_atoms": 15, "film_atoms_near_the_least": 15, "near_means_within_angstrom": 0.35}, "Ti–Pb": {"least_angstrom": 2.77, "mean_angstrom": 3.49, "film_atoms": 15, "film_atoms_near_the_least": 5, "near_means_within_angstrom": 0.35}, "Ti–W": {"least_angstrom": 2.52, "mean_angstrom": 3.18, "film_atoms": 15, "film_atoms_near_the_least": 3, "near_means_within_angstrom": 0.35}}, "in_the_top_angstrom_of_a_cell_of_the_bare_face": "2 O and 1 Pb", "area_angstrom2": 118.9, "film_principal_strains": [0.0534, 0.0136], "angle_as_laid_between_film_shortest_in_plane_bond_and_face_shortest_repeat_degrees": 14.0, "k_mesh": [3, 3, 1], "electron_barrier_with_HSE06_edges_eV": 1.08, "ceramic_HSE06_gap_on_its_mesh_eV": 4.36, "barrier_range_over_the_middle_atoms_eV": 1.27, "barrier_definition": "The bulk's HSE06 conduction edge, lined up on the electrostatic potential at the slab's middle atoms, less the slab's r²SCAN+rVV10 Fermi level. The range is the span of those atoms' line-ups. That span is between single sites of a thin, relaxed slab, and isn't the mean's error. In 173 test designs the innermost atoms alone moved the mean by at most about 0.25 eV.", "bulk_HSE06_and_r2SCAN_edges_seconds_on_16_CPUs": 376, "crystals": ["PbWO₄ is indexed in I41/a, with a = 5.452 Å, c = 11.933 Å, as DFT relaxed it. It started from the Crystallography Open Database's entry 9009813, which PET-MAD relaxed first."], "structure_relaxed_by_PET_MAD": {"cell_angstrom": [[10.905, 0.0, 0.0], [0.0, 10.905, 0.0], [0.0, 0.0, 30.423]], "elements": ["O", "O", "O", "O", "O", "O", "O", "O", "Pb", "Pb", "Pb", "Pb", "W", "W", "W", "W", "O", "O", "O", "O", "O", "O", "O", "O", "O", "O", "O", "O", "O", "O", "O", "O", "Pb", "Pb", "Pb", "Pb", "W", "W", "W", "W", "O", "O", "O", "O", "O", "O", "O", "O", "O", "O", "O", "O", "O", "O", "O", "O", "Pb", "Pb", "Pb", "Pb", "W", "W", "W", "W", "O", "O", "O", "O", "O", "O", "O", "O", "O", "O", "O", "O", "O", "O", "O", "O", "Pb", "Pb", "Pb", "Pb", "W", "W", "W", "W", "O", "O", "O", "O", "O", "O", "O", "O", "Ti", "Ti", "Ti", "Ti", "Ti", "Ti", "Ti", "Ti", "Ti", "Ti", "Ti", "Ti", "Ti", "Ti", "Ti", "Ti", "Ti", "Ti", "Ti", "Ti", "Ti", "Ti", "Ti", "Ti", "Ti", "Ti", "Ti", "Ti", "Ti", "Ti", "Ti", "Ti", "Ti", "Ti", "Ti", "Ti", "Ti", "Ti", "Ti", "Ti", "Ti", "Ti", "Ti", "Ti", "Ti", "Ti", "Ti", "Ti", "Ti", "Ti", "Ti", "Ti", "Ti", "Ti", "Ti", "Ti", "Ti", "Ti", "Ti", "Ti"], "positions_angstrom": [[0.745, 4.11, 5.5], [0.745, 9.562, 5.5], [6.197, 4.11, 5.5], [6.197, 9.562, 5.5], [4.527, 1.806, 5.535], [4.527, 7.258, 5.535], [9.979, 1.806, 5.535], [9.979, 7.258, 5.535], [2.811, 0.134, 6.462], [2.811, 5.586, 6.462], [8.264, 0.134, 6.462], [8.264, 5.586, 6.462], [0.048, 2.879, 6.525], [0.048, 8.331, 6.525], [5.5, 2.879, 6.525], [5.5, 8.331, 6.525], [1.441, 1.945, 7.264], [1.441, 7.398, 7.264], [6.894, 1.945, 7.264], [6.894, 7.398, 7.264], [4.336, 3.741, 7.633], [4.336, 9.194, 7.633], [9.789, 3.741, 7.633], [9.789, 9.194, 7.633], [4.264, 0.895, 8.341], [4.264, 6.348, 8.341], [9.716, 0.895, 8.341], [9.716, 6.348, 8.341], [1.381, 4.74, 8.387], [1.381, 10.192, 8.387], [6.834, 4.74, 8.387], [6.834, 10.192, 8.387], [2.777, 2.765, 9.351], [2.777, 8.217, 9.351], [8.23, 2.765, 9.351], [8.23, 8.217, 9.351], [0.021, 10.901, 9.331], [0.021, 5.448, 9.331], [5.473, 10.901, 9.331], [5.473, 5.448, 9.331], [0.785, 1.264, 10.332], [0.785, 6.716, 10.332], [6.237, 1.264, 10.332], [6.237, 6.716, 10.332], [4.668, 4.189, 10.332], [4.668, 9.641, 10.332], [10.12, 4.189, 10.332], [10.12, 9.641, 10.332], [3.409, 1.409, 11.65], [3.589, 5.781, 12.688], [8.854, 1.078, 11.922], [9.283, 6.59, 11.242], [1.827, 3.831, 12.015], [2.34, 9.672, 12.266], [7.368, 4.309, 11.474], [7.259, 9.703, 11.502], [0.298, 2.054, 12.594], [0.443, 7.982, 12.486], [5.518, 2.934, 12.397], [5.491, 8.298, 12.313], [3.281, 11.046, 12.881], [2.433, 4.72, 13.465], [8.267, 10.539, 12.748], [8.769, 5.161, 12.166], [2.521, 0.894, 14.372], [1.026, 5.896, 13.897], [7.723, 0.376, 14.35], [8.248, 6.011, 13.664], [3.635, 3.381, 14.251], [4.948, 10.578, 13.222], [9.87, 3.935, 12.945], [9.765, 9.66, 13.158], [3.869, 1.19, 16.823], [3.113, 5.845, 15.41], [9.523, 1.977, 15.795], [9.256, 6.753, 16.008], [1.244, 3.381, 14.678], [0.864, 8.358, 14.919], [6.784, 2.943, 14.573], [7.357, 8.636, 13.844], [-0.115, -0.456, 15.367], [-0.714, 4.438, 15.273], [4.325, -2.395, 15.605], [5.629, 5.521, 15.087], [2.598, 2.444, 15.749], [1.704, 7.056, 15.862], [7.661, 1.857, 15.7], [7.765, 7.446, 15.125], [0.999, 1.909, 16.868], [0.948, 5.447, 16.848], [6.742, 0.514, 16.878], [7.525, 6.28, 18.132], [3.132, 3.935, 16.934], [1.594, 9.996, 17.15], [7.788, 3.58, 17.045], [7.606, 8.578, 16.723], [10.167, 12.561, 17.712], [12.282, 14.6, 17.937], [11.754, 17.495, 18.377], [10.981, 20.482, 18.316], [15.125, 13.676, 18.08], [14.578, 16.628, 17.473], [13.659, 19.542, 17.926], [13.104, 11.625, 18.007], [18.037, 12.923, 18.188], [17.248, 15.649, 17.872], [16.986, 18.677, 17.814], [15.977, 10.866, 17.805], [19.923, 15.476, 18.298], [20.023, 18.385, 17.812], [18.97, 21.051, 17.861], [11.493, 11.258, 20.328], [13.592, 13.28, 20.332], [13.11, 16.158, 20.299], [12.298, 19.195, 20.431], [16.432, 12.383, 20.284], [15.893, 15.413, 20.265], [15.174, 18.261, 20.155], [14.425, 21.214, 20.235], [19.545, 11.679, 20.213], [18.706, 14.636, 20.498], [18.226, 17.389, 20.115], [17.317, 20.491, 20.115], [10.649, 14.044, 20.21], [10.09, 16.908, 20.446], [20.1, 19.73, 20.302], [10.228, 12.341, 22.61], [12.409, 14.522, 22.61], [11.682, 17.43, 22.61], [10.955, 20.338, 22.61], [15.317, 13.795, 22.61], [14.59, 16.703, 22.61], [13.863, 19.611, 22.61], [13.136, 11.614, 22.61], [18.225, 13.068, 22.61], [17.498, 15.976, 22.61], [16.771, 18.884, 22.61], [16.044, 10.887, 22.61], [20.406, 15.249, 22.61], [19.679, 18.157, 22.61], [18.952, 21.065, 22.61], [11.44, 11.129, 24.923], [13.621, 13.31, 24.923], [12.894, 16.218, 24.923], [12.167, 19.126, 24.923], [16.529, 12.583, 24.923], [15.802, 15.491, 24.923], [15.075, 18.399, 24.923], [14.348, 21.307, 24.923], [19.437, 11.856, 24.923], [18.71, 14.764, 24.923], [17.983, 17.672, 24.923], [17.256, 20.58, 24.923], [10.713, 14.037, 24.923], [9.986, 16.945, 24.923], [20.164, 19.853, 24.923]]}, "structure_relaxed_by_DFT": {"cell_angstrom": [[10.905, 0.0, 0.0], [0.0, 10.905, 0.0], [0.0, 0.0, 30.423]], "elements": ["O", "O", "O", "O", "O", "O", "O", "O", "Pb", "Pb", "Pb", "Pb", "W", "W", "W", "W", "O", "O", "O", "O", "O", "O", "O", "O", "O", "O", "O", "O", "O", "O", "O", "O", "Pb", "Pb", "Pb", "Pb", "W", "W", "W", "W", "O", "O", "O", "O", "O", "O", "O", "O", "O", "O", "O", "O", "O", "O", "O", "O", "Pb", "Pb", "Pb", "Pb", "W", "W", "W", "W", "O", "O", "O", "O", "O", "O", "O", "O", "O", "O", "O", "O", "O", "O", "O", "O", "Pb", "Pb", "Pb", "Pb", "W", "W", "W", "W", "O", "O", "O", "O", "O", "O", "O", "O", "Ti", "Ti", "Ti", "Ti", "Ti", "Ti", "Ti", "Ti", "Ti", "Ti", "Ti", "Ti", "Ti", "Ti", "Ti", "Ti", "Ti", "Ti", "Ti", "Ti", "Ti", "Ti", "Ti", "Ti", "Ti", "Ti", "Ti", "Ti", "Ti", "Ti", "Ti", "Ti", "Ti", "Ti", "Ti", "Ti", "Ti", "Ti", "Ti", "Ti", "Ti", "Ti", "Ti", "Ti", "Ti", "Ti", "Ti", "Ti", "Ti", "Ti", "Ti", "Ti", "Ti", "Ti", "Ti", "Ti", "Ti", "Ti", "Ti", "Ti"], "positions_angstrom": [[0.745, 4.11, 5.5], [0.745, 9.562, 5.5], [6.197, 4.11, 5.5], [6.197, 9.562, 5.5], [4.527, 1.806, 5.535], [4.527, 7.258, 5.535], [9.979, 1.806, 5.535], [9.979, 7.258, 5.535], [2.811, 0.134, 6.462], [2.811, 5.586, 6.462], [8.264, 0.134, 6.462], [8.264, 5.586, 6.462], [0.048, 2.879, 6.525], [0.048, 8.331, 6.525], [5.5, 2.879, 6.525], [5.5, 8.331, 6.525], [1.441, 1.945, 7.264], [1.441, 7.398, 7.264], [6.894, 1.945, 7.264], [6.894, 7.398, 7.264], [4.336, 3.741, 7.633], [4.336, 9.194, 7.633], [9.789, 3.741, 7.633], [9.789, 9.194, 7.633], [4.264, 0.895, 8.341], [4.264, 6.348, 8.341], [9.716, 0.895, 8.341], [9.716, 6.348, 8.341], [1.381, 4.74, 8.387], [1.381, 10.192, 8.387], [6.834, 4.74, 8.387], [6.834, 10.192, 8.387], [2.777, 2.765, 9.351], [2.777, 8.217, 9.351], [8.23, 2.765, 9.351], [8.23, 8.217, 9.351], [0.021, 10.901, 9.331], [0.021, 5.448, 9.331], [5.473, 10.901, 9.331], [5.473, 5.448, 9.331], [0.785, 1.264, 10.332], [0.785, 6.716, 10.332], [6.237, 1.264, 10.332], [6.237, 6.716, 10.332], [4.668, 4.189, 10.332], [4.668, 9.641, 10.332], [10.12, 4.189, 10.332], [10.12, 9.641, 10.332], [3.42, 1.403, 11.453], [3.537, 5.845, 12.541], [8.835, 1.137, 11.7], [9.244, 6.576, 11.024], [1.785, 3.874, 11.935], [2.228, 9.676, 12.046], [7.356, 4.274, 11.376], [7.272, 9.734, 11.335], [0.232, 2.161, 12.596], [0.33, 8.083, 12.427], [5.587, 2.92, 12.493], [5.428, 8.153, 12.427], [3.242, 11.031, 12.665], [2.43, 4.767, 13.357], [8.199, 10.63, 12.589], [8.746, 5.196, 12.046], [2.491, 0.894, 14.134], [1.003, 5.93, 13.808], [7.522, 0.569, 14.075], [8.22, 6.161, 13.458], [3.64, 3.43, 14.089], [4.882, 10.544, 13.07], [9.85, 4.061, 12.912], [9.701, 9.804, 13.092], [3.902, 1.189, 16.602], [3.016, 5.868, 15.278], [9.502, 1.97, 15.655], [9.327, 6.815, 15.766], [1.23, 3.386, 14.573], [0.77, 8.423, 14.764], [6.891, 3.152, 14.493], [7.324, 8.814, 13.74], [-0.03, -0.315, 15.192], [-0.803, 4.405, 15.284], [4.255, -2.419, 15.372], [5.727, 5.697, 14.979], [2.634, 2.41, 15.578], [1.522, 7.016, 15.641], [7.639, 1.915, 15.578], [7.801, 7.55, 14.95], [1.051, 1.778, 16.666], [0.952, 5.35, 16.712], [6.791, 0.438, 16.667], [7.592, 6.238, 17.945], [3.226, 3.891, 16.726], [1.714, 9.954, 16.918], [7.903, 3.566, 16.993], [7.729, 8.608, 16.585], [10.192, 12.466, 17.601], [12.347, 14.487, 17.67], [11.824, 17.466, 18.204], [11.087, 20.374, 18.028], [15.19, 13.651, 17.931], [14.571, 16.625, 17.18], [13.817, 19.564, 17.791], [13.126, 11.541, 17.889], [17.988, 12.85, 18.038], [17.313, 15.596, 17.673], [17.037, 18.619, 17.53], [15.996, 10.837, 17.614], [20.022, 15.479, 18.248], [20.054, 18.315, 17.642], [19.016, 21.052, 17.742], [11.453, 11.178, 20.103], [13.6, 13.259, 20.142], [13.102, 16.044, 20.115], [12.353, 19.218, 20.198], [16.48, 12.344, 20.123], [15.944, 15.399, 20.073], [15.177, 18.19, 19.919], [14.479, 21.199, 20.054], [19.572, 11.743, 20.059], [18.697, 14.61, 20.311], [18.236, 17.374, 19.93], [17.309, 20.456, 19.916], [10.794, 14.013, 20.068], [10.089, 16.955, 20.243], [20.2, 19.751, 20.092], [10.239, 12.333, 22.383], [12.42, 14.514, 22.383], [11.693, 17.422, 22.383], [10.966, 20.33, 22.383], [15.328, 13.787, 22.383], [14.6, 16.695, 22.383], [13.874, 19.603, 22.383], [13.146, 11.606, 22.383], [18.235, 13.06, 22.383], [17.508, 15.968, 22.383], [16.781, 18.876, 22.383], [16.054, 10.879, 22.383], [20.416, 15.241, 22.383], [19.689, 18.149, 22.383], [18.962, 21.057, 22.383], [11.45, 11.121, 24.696], [13.631, 13.302, 24.696], [12.904, 16.21, 24.696], [12.177, 19.118, 24.696], [16.539, 12.575, 24.696], [15.812, 15.483, 24.696], [15.085, 18.391, 24.696], [14.358, 21.299, 24.696], [19.447, 11.848, 24.696], [18.72, 14.756, 24.696], [17.993, 17.664, 24.696], [17.266, 20.572, 24.696], [10.723, 14.029, 24.696], [9.996, 16.937, 24.696], [20.174, 19.845, 24.696]]}, "notes_on_the_results": {"warnings": ["This interface has reacted: the film has pulled 2 O out of place, breaking each one's shortest bond to the ceramic. So these works are not those of an intact interface.", "The ceramic's top, from which the height is taken, is at its highest O, and 1.75 Å above the bare face's. Of the atoms in its outer 1 Å, 12 of 12 O have risen by 0.39 to 2.16 Å, 3 of 3 W have risen by 0.42 to 0.48 Å, 1 of 4 Pb has risen by 0.11 Å and 1 of 4 Pb has sunk by 0.27 Å. The rest have kept their heights within 0.1 Å.", "The ceramic itself would cleave for less than the work of adhesion, at 1.04 J/m².", "In every placing that PET-MAD tried, some atom left its layer, so this interface is not abrupt.", "By PET-MAD's energies of known phases, these two would react, by 1.00 eV an atom. This is their contact before any new phase has grown."]}, "run_times": ["search of a film's placings with PET-MAD (156 atoms): 386 s on 16 vCPUs (AMD EPYC).", "r²SCAN+rVV10 relaxation of a slab, 7 runs (60 to 156 atoms): 94 to 3,258 s each on 16 vCPUs (AMD EPYC, Intel Xeon).", "r²SCAN+rVV10 levels of a slab (156 atoms): 234 s on 16 vCPUs (Intel Xeon)."]}